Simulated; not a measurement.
{"formula": "Cu2BeSiS4", "space_group": "I-42m", "property": "point defect", "of": {"defect": "interstitial H"}, "method": {"name": "r²SCAN supercell at one k-point, searched from several starting structures in PBEsol, corrected for its size, and set against HSE06's band edges", "program": "VASP 6.6.1, with our DFT code for the band edges and the permittivity, and pydefect 0.10.1 for the correction", "known_error": "Hydrogen's levels were 0.07 eV from measured ones on average in eight semiconductors; formation energies were 0.5 eV off for Schottky and Frenkel pairs, nearly all in halides, and a like calculation of neutral oxygen vacancies was 0.8 eV off."}, "notes": ["Charges from +1 to −1 were calculated, in a supercell of 48 atoms whose images lie 9.5 Å apart. There, at one mean-value k-point, away from Γ, VASP relaxed eleven defect structures with PBEsol, and then, with r²SCAN, the best at each charge that the defect held. A relaxation stops, often at its first step in the second functional, once it is predicted to gain under 4 meV more in the first or 8 meV in the second, and that gain is counted. One that runs out of steps may have up to 50 meV left. The size correction (after Kumagai and Oba) uses a static permittivity of 8.3 to 8.8 by axis.", "H₂ is taken as no richer than at 1000 K and 1 bar, and all else is at 0 K. Steam and hydrogen's other gaseous compounds are counted only as solids at 0 K, so in a crystal that hydrogen reduces easily the true formation energy is higher.", "Only its likeliest places were calculated, so a lower one may have been missed. Only the nearest neighbours are listed, so longer bonds may be left out. HSE06 often makes so wide a gap too narrow, by a few tenths of an eV or, in the widest, by over 2 eV, so levels may lie further from one edge or both than is given, and one just inside the true gap may be missed. The edges' error also passes into the formation energies of charged states, and of those with a shallow or localised carrier.", "The remaining notes are on the crystal's structure and ground state.", "r²SCAN puts Cu's and Ag's filled d levels too high, so such a compound's gap is typically 0.6 to 1.1 eV too narrow, and can close."], "caution": "Some of these results are doubtful; see the notes after them.", "structure": {"cell": {"a": 5.005, "c": 10.596}, "sites": [["Cu", "4d", 0, 0.5, 0.25], ["Be", "2a", 0, 0, 0], ["Si", "2b", 0, 0, 0.5], ["S", "8i", 0.2493, 0.2493, 0.1158]], "relaxed_in": "r²SCAN", "starting_structure": "a calculated one, made by putting other elements into a structure from the Materials Project or the Crystallography Open Database and relaxing it with the learned potential PET-OMat"}, "values": {"host_band_gap_eV": 2.71, "stable_charges": [1, -1], "transition_levels": [{"charges": "+1/-1", "above_valence_band_eV": 1.04, "below_conduction_band_eV": 1.67}], "formation_energy_with_fermi_level_at_valence_band_top_eV": {"+1": 1.16, "0": 3.18, "-1": 3.24}, "formation_energy_with_fermi_level_in_mid_gap_eV": 1.88, "growth_for_these_energies": {"favours_the_defect": "most", "chemical_potentials_from_elements_at_0_K_eV": {"H": -0.71}, "in_equilibrium_with": ["H₂ gas at 1000 K and 1 bar"]}}, "ground_state": {"method": "r²SCAN", "program": "our DFT code", "energy_above_hull_meV_per_atom": 35, "magnetic_order": "none"}, "notes_on_the_results": {"notes": ["Aligned by the mean electrostatic potential, HSE06's valence-band top lies 0.72 eV below r²SCAN's, and its conduction-band bottom 0.12 eV above r²SCAN's, whose gap is 1.88 eV with the supercell's settings. Unless it is said below, a deep level stays put while those edges move, so its depth changes by that edge's shift.", "The level (+1/−1) takes more than one electron at once (negative U), and there the charge 0 lies 0.98 eV higher.", "At a charge of +1, it has 1 S at 1.39 Å, and one Cu atom has moved 0.8 Å away from it. At a charge of −1, it has 1 Be at 1.58 Å and 1 Si at 1.59 Å.", "These further numbers aren't settled. At a charge of 0 the search for a trapped hole found one that is bound by 0.29 eV, but only 21% of it lies on its leading atom. The distortion that traps the hole costs 0.15 eV, so that its light would peak at 2.27 eV.", "The remaining notes are on the crystal's structure and ground state.", "The crystal lies 35 meV per atom above another structure of this formula, one from our own calculations in space group I-4."]}, "run_times": {"this_property": ["Our DFT code, r²SCAN single point (8 atoms, 75 k-points): 7 s on 4 vCPUs (AMD EPYC).", "Our DFT code, HSE06 single point with band energies (8 atoms, 75 k-points, bands at 4 k-points): 46 s on 16 vCPUs (AMD EPYC).", "Our DFT code, r²SCAN single point with band energies (8 atoms, 147 k-points, bands at 4 k-points): 11 s on 4 vCPUs (AMD EPYC).", "Our DFT code, r²SCAN DFPT Γ-point phonons, permittivity and Born charges with their ground state (8 atoms, 128 k-points, further k-points of its own for the field's response): 20 s on 16 vCPUs (AMD EPYC).", "pydefect, finite-size charge corrections, 18 runs: 2 to 4 s each on 4 vCPUs (AMD EPYC), summing to 50 s.", "Its runs, timed or not, include those on the perfect crystal, and any on an element, but not those behind its hull of competing phases."]}}